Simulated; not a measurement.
{"reaction": "MoO2Cl2(SMe2) → MoO2Cl2 + Me2S", "what": "Loss of SMe2 from dichloro(dimethyl sulfide)dioxomolybdenum as a neutral molecule, in the gas", "ligands": {"SMe2": "dimethyl sulfide"}, "about": "Each species is calculated as one uncharged molecule in vacuum, in its lowest form found, whatever its form in a real solid, liquid or vapour. Molecules are chosen to fill series, and some have never been made.", "series": ["Loss of L from MoO2Cl2L as a neutral molecule, in the gas"], "method": {"program": "The DFT code, in Gaussian basis sets, with all electrons and scalar relativity (X2C).", "structures": "Shapes, conformers and spins were searched with the learned potential OrbMol-v2. The lowest few of each spin were then relaxed in PBE0-D3(BJ), which also gave the harmonic vibrations. That used x2c-TZVPPall on C and H, and the energies' basis on other atoms.", "energies": "Single points on those structures, each with a search for lower electronic states, in x2c-TZVPPall (quadruple zeta from K on) with added diffuse functions, and with no counterpoise correction. Open shells are unrestricted, and so is a singlet where that lowers it. Each species has the spin that is lowest in ωB97M-V, which is the main method. ωB97M(2) is a double hybrid.", "CCSD(T)": "On restricted Hartree–Fock orbitals, in x2c-TZVPPall, plus MP2's change on going to x2c-QZVPPall with added diffuse functions. Hf to Hg instead have cc-pwCVTZ-PP and cc-pwCVQZ-PP, with core potentials. The valence is correlated, with any shells just under it, and the rest is frozen. It isn't extrapolated to a complete basis.", "thermal_terms": "An ideal gas at 1 bar, of rigid rotors with PBE0-D3(BJ)'s unscaled harmonic vibrations. The entropy of modes under about 100 cm⁻¹ is damped by Grimme's formula. Only one conformer counts, so entropies and free energies of floppy molecules are rough. All the methods share these terms, and the spin–orbit shift.", "charges_and_bond_orders": "Intrinsic charges and spin populations come from the DFT code's own form of intrinsic atomic orbitals, and bond orders are Wiberg–Mayer indices in similar orbitals.", "spin_orbit_coupling": "Its shift is that of self-consistent two-component PBE0, in a triple-zeta basis with spin–orbit core potentials on heavy atoms. A light degenerate radical has its first-order lowering instead, and a free F, Cl or Br atom has its hydride's shift plus that lowering (an atom's from the DFT code's built-in PBE atom)."}, "check_against_measurements": "On 25 measured binding enthalpies of neutral ligands (mostly CO on transition metals, and amines and ethers on group 13), ωB97M-V is off by a mean of 13 kJ/mol (12%), and misses the marks that were set beforehand. Its changes between like molecules are 52% off, and 23 of the 27 clear ones have the right sign. The other methods' mean errors are PBE0-D3(BJ) 14% (a miss), r²SCAN-D4 17% (a miss), ωB97M(2) 27% (a miss), CCSD(T) 9.9% on 18. CCSD(T)'s leaves out 2 cases with a free Cu atom or opposed spins, withheld by a rule made after this check showed that such values can be far off.", "check_of_the_search": "Of 139 random reactions that were searched again, with 2.5 times the effort and other random starts, 0 of 263 species and 2 of 32 saddles came out over 4 kJ/mol lower. The largest fall in a barrier was 41 kJ/mol (13%). The reaction enthalpies moved by a mean of 0.1 kJ/mol (0.04%). That leaves out 1 whose repeat hadn't ended.", "products_less_reactants": {"enthalpy_at_298_K_kJ_per_mol": {"ωB97M-V": 53.5, "PBE0-D3(BJ)": 59.8, "r²SCAN-D4": 58.0, "ωB97M(2)": 58.6, "CCSD(T)": 58.8}, "agreement": "The 5 values agree on its sign. They span 6 kJ/mol, or 12% of ωB97M-V's.", "its_parts_kJ_per_mol": {"ωB97M-V electronic energy": 59.7, "spin–orbit shift": 0.0, "PBE0-D3(BJ) zero-point energy": -5.8, "heating to 298 K": -0.4}, "PBE0-D3(BJ)_entropy_at_298_K_J_per_mol_K": 162, "ωB97M-V_Gibbs_energy_at_1_bar_kJ_per_mol": {"298 K": 5, "500 K": -29, "700 K": -62}, "D3(BJ)_dispersion's_part_of_PBE0's_value_kJ_per_mol": 21.3}, "the_broken_bond_in_PBE0-D3(BJ)": {"ligand": "SMe2", "distances_Å": {"Mo–S": 2.644}, "bond_order": 0.38, "relaxed_force_constant_N_per_m": 65, "ligand's_intrinsic_charge_e": 0.3, "ligand's_Bader_charge_e": 0.22, "electronic_energy_to_part_the_unrelaxed_fragments_kJ_per_mol": 120, "their_relaxation_afterwards_kJ_per_mol": {"the rest": -52, "the ligand": -2}}, "ceilings_on_the_rate": {"method": "A rough ceiling, as no path was searched: the equilibrium constant, times the rate at which the two products would rejoin if every collision of hard spheres 5 Å across did so, and at most kT/h. A barrier to rejoining, a change of spin or the need to line up makes the real rate lower, perhaps by powers of ten. It's the forward rate alone, in the high-pressure limit, so a small molecule at a reactor's pressure can be far slower, and a surface far faster. The rates aren't checked against measurements, and an error of 10 kJ/mol changes one 8-fold at 300 °C. The methods share their entropies, whose error can be tenfold too, and isn't in the spread.", "200 °C": {"log10_of_the_rate_per_s": {"ωB97M-V": 12.5, "PBE0-D3(BJ)": 11.8, "r²SCAN-D4": 12.0, "ωB97M(2)": 11.9, "CCSD(T)": 11.9}, "spread_across_methods_in_powers_of_ten": 0.7, "in_ωB97M-V": {"set_by": "the products' parting", "ΔH_kJ_per_mol": 51, "log10_of_the_prefactor_of_exp(−ΔH/RT)_per_s": 18.1}}, "300 °C": {"log10_of_the_rate_per_s": {"ωB97M-V": 13.1, "PBE0-D3(BJ)": 12.9, "r²SCAN-D4": 13.1, "ωB97M(2)": 13.0, "CCSD(T)": 13.0}, "spread_across_methods_in_powers_of_ten": 0.2, "at the cap that kT/h sets": ["ωB97M-V"]}, "400 °C": "In every method it's at the cap that kT/h sets, 10^13.1 per s, so the energies don't limit it."}, "species": [{"species": "MoO2Cl2(SMe2)", "name": "dichloro(dimethyl sulfide)dioxomolybdenum", "formula": "C2H6Cl2MoO2S", "spin": "singlet", "starts_relaxed": {"by the learned potential": 40, "by DFT, until clearly higher": 2}, "in_PBE0-D3(BJ)": {"bonds_to_the_centre": [{"ligand": "O", "count": 2, "distances_Å": {"Mo–O": 1.673}, "bond_order": 1.82, "relaxed_force_constant_N_per_m": 804, "ligand's_intrinsic_charge_e": -0.5}, {"ligand": "Cl", "count": 1, "distances_Å": {"Mo–Cl": 2.279}, "bond_order": 0.78, "relaxed_force_constant_N_per_m": 240, "ligand's_intrinsic_charge_e": -0.36}, {"ligand": "Cl", "count": 1, "distances_Å": {"Mo–Cl": 2.333}, "bond_order": 0.68, "relaxed_force_constant_N_per_m": 185, "ligand's_intrinsic_charge_e": -0.44}, {"ligand": "SMe2", "count": 1, "distances_Å": {"Mo–S": 2.644}, "bond_order": 0.38, "relaxed_force_constant_N_per_m": 65, "ligand's_intrinsic_charge_e": 0.3}], "angles_degrees": {"Cl–Mo–Cl": [91], "Cl–Mo–O": [104, 120, 123], "Cl–Mo–S": [77, 168], "O–Mo–O": [109], "O–Mo–S": [82, 84]}, "centre's_charge_e": {"intrinsic": 1.53, "Bader": 2.47}, "dipole_moment_D": 5.54, "highest_filled_level_eV": -8.1, "orbital_gap_eV": 4.79, "zero_point_energy_kJ_per_mol": 229.2, "entropy_at_298_K_J_per_mol_K": 459, "strongest_harmonic_infrared_bands_[cm⁻¹,km/mol]": [[394, 150], [423, 60], [998, 175], [1038, 95], [1059, 29]], "atoms_Å": "Mo 0.000 0.000 0.000; O 0.910 -1.397 -0.146; O -0.436 0.537 -1.525; Cl -1.966 -0.719 0.903; Cl 0.308 1.525 1.739; C 2.686 0.361 -2.172; S 2.321 1.121 -0.589; C 1.846 2.764 -1.123; H 1.827 0.457 -2.835; H 2.884 -0.691 -1.977; H 3.568 0.831 -2.605; H 1.032 2.696 -1.844; H 1.517 3.304 -0.238; H 2.711 3.262 -1.558"}}, {"species": "MoO2Cl2", "name": "dichlorodioxomolybdenum", "formula": "Cl2MoO2", "spin": "singlet", "starts_relaxed": {"by the learned potential": 16, "by DFT, until clearly higher": 3}, "in_PBE0-D3(BJ)": {"bonds_to_the_centre": [{"ligand": "O", "count": 2, "distances_Å": {"Mo–O": 1.66}, "bond_order": 1.88, "relaxed_force_constant_N_per_m": 878, "ligand's_intrinsic_charge_e": -0.46}, {"ligand": "Cl", "count": 2, "distances_Å": {"Mo–Cl": 2.246}, "bond_order": 0.85, "relaxed_force_constant_N_per_m": 282, "ligand's_intrinsic_charge_e": -0.33}], "angles_degrees": {"Cl–Mo–Cl": [111], "Cl–Mo–O": [110], "O–Mo–O": [107]}, "centre's_charge_e": {"intrinsic": 1.57, "Bader": 2.49}, "dipole_moment_D": 1.17, "highest_filled_level_eV": -9.98, "orbital_gap_eV": 6.18, "zero_point_energy_kJ_per_mol": 24.6, "entropy_at_298_K_J_per_mol_K": 338, "strongest_harmonic_infrared_bands_[cm⁻¹,km/mol]": [[243, 3], [447, 30], [462, 118], [1036, 182], [1073, 121]], "atoms_Å": "Mo 0.000 0.000 0.000; O -0.266 -1.165 -1.152; O -1.480 0.655 0.369; Cl 0.886 -0.942 1.836; Cl 1.343 1.594 -0.836"}}, {"species": "Me2S", "name": "dimethyl sulfide", "formula": "C2H6S", "smiles": "CSC", "spin": "singlet"}], "run_times": ["search over shapes, conformers and spins, with the learned potential OrbMol-v2, 3 runs (5 to 14 atoms): 14 to 107 s each on 4 vCPUs (AMD EPYC).", "PBE0-D3(BJ) relaxations and vibrations, in the DFT code (14 atoms): 460 s on 8 vCPUs (Intel Xeon).", "single points in four functionals, with PBE0's charges and bond orders, in the DFT code (14 atoms): 100 s on 8 vCPUs (AMD EPYC).", "PBE0-D3(BJ) relaxations and vibrations, in the DFT code, 2 runs (5 to 9 atoms): 12 to 180 s each on 4 vCPUs (AMD EPYC).", "single points in four functionals, with PBE0's charges and bond orders, in the DFT code, 2 runs (5 to 9 atoms): 29 to 33 s each on 4 vCPUs (AMD EPYC).", "PBE0 single points without and with spin–orbit coupling, in the DFT code (14 atoms): 13 s on 8 vCPUs (AMD EPYC).", "CCSD(T) in a triple-zeta basis, and MP2 in a quadruple-zeta one, in the DFT code (14 atoms): 365 s on 16 vCPUs (AMD EPYC).", "PBE0 single points without and with spin–orbit coupling, in the DFT code, 2 runs (5 to 9 atoms): 4 to 7 s each on 4 vCPUs (AMD EPYC).", "CCSD(T) in a triple-zeta basis, and MP2 in a quadruple-zeta one, in the DFT code, 2 runs (5 to 9 atoms): 10 to 23 s each on 8 vCPUs (AMD EPYC).", "PBE0-D3(BJ) single points of the two unrelaxed fragments, in the DFT code (5 atoms): 9 s on 4 vCPUs (AMD EPYC)."]}